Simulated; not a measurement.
{"subject": "ZnO with Nb on 2.08% of the Zn sites (8.8×10²⁰ cm⁻³)", "series": ["Dopants on 2.08% of the Zn sites of ZnO (8.8×10²⁰ cm⁻³)", "Nb on Zn in ZnO"], "host": {"name": "ZnO", "space_group": "P6_3mc", "conventional_vectors_ang": {"a": [3.235, 0.0, 0.0], "b": [-1.618, 2.802, 0.0], "c": [0.0, 0.0, 5.212]}, "about": "Its lattice was relaxed beforehand in our DFT code, with r²SCAN.", "conduction_edge_at": "Γ", "valence_edge_at": "Γ"}, "cell": {"about": "One neutral dopant in a periodic cell with the undoped lattice, so the dopants form an ordered array, all of them substitutional, with no pairs, clusters or compensating defects. It doesn't show whether so much can be dissolved, or how much of it would be active in a real sample. In particular, one neutral dopant can't form a negative DX centre by taking another's electron.", "formula": "Zn47O48Nb", "nearest_dopants_apart_ang": 10.4, "vectors_ang": [[0.0, 0.0, -10.423], [-9.706, -5.604, 0.0], [-9.706, 5.604, 0.0]]}, "structure": {"method": "r²SCAN in VASP 6.6.1 (our patched build), on a k-mesh of 3×3×3, through Γ, with our own optimiser. PBEsol first relaxed 7 starts with no symmetry in a cell of 72 atoms: the dopant on its site, with its neighbours moved out or in, with a bond broken in either of two ways, and shaken. r²SCAN then relaxed the lowest few there, each with the symmetry that it nearly had, and the best once more with no symmetry and a bond stretched. That search was repeated in a cell of 32 atoms, where free electrons cost more, and its best form, if new, was tried too. The lowest, and up to five others that might be lower at this concentration, were then relaxed in this cell. A form with less symmetry is taken only if it's lower by about 0.03 eV. In r²SCAN, a dopant whose valence differs from the replaced atom's began with a moment, and unless one is given lost it, or was lower without it. A hybrid's own relaxation, which wasn't run, might trap a carrier that this leaves free.", "known_error": "The search can miss a lower form for a dopant with two or more spare electrons. ", "site": "Zn site, beside 4 O", "point_group": "m", "keeps_the_site's_symmetry": false, "dopant's_move_ang": 0.26, "bonds_ang": ["O 1.922", "O 1.922", "O 1.987", "O 2.024"], "moment_bohr_magnetons": 1.06, "the_replaced_atom's_bonds_ang": ["O 1.971", "O 1.971", "O 1.971", "O 1.978"], "atoms_near_the_dopant_ang": ["Nb 0.000 0.000 0.000", "O -0.138 1.883 -0.361", "O 1.562 -1.060 -0.361", "O -1.688 -0.974 -0.384", "O -0.068 -0.039 2.022", "O -0.071 -0.041 -2.742", "Zn -0.093 1.923 -2.467", "Zn 1.619 -1.042 -2.467", "Zn -1.778 -1.027 -2.436", "Zn 1.593 2.840 0.281", "Zn 3.256 -0.040 0.281", "Zn 1.553 -2.994 0.301", "Zn -1.816 2.842 0.301", "Zn -3.387 -0.045 0.276", "Zn -1.733 -2.910 0.276", "Zn -0.085 1.834 2.893", "Zn 1.546 -0.991 2.893", "Zn -1.693 -0.977 2.878", "O 3.103 1.791 -0.388", "O -0.100 -3.765 -0.389", "O -3.310 1.796 -0.389", "O 1.519 2.744 2.229", "O 3.136 -0.057 2.229", "O 1.527 -2.843 2.247", "O -1.699 2.743 2.247", "O -3.299 -0.055 2.231", "O -1.697 -2.830 2.231"], "other_forms": [{"energy_over_it_eV": 0.07, "site": "Zn site, beside 4 O", "point_group": "3m", "keeps_the_site's_symmetry": true, "dopant's_move_ang": 0.25, "bonds_ang": ["O 1.979", "O 1.979", "O 1.979", "O 2.065"], "moment_bohr_magnetons": 1.45}], "notes": ["Another site or form lies close, and the other methods might prefer it."]}, "lattice_strain": {"method": "r²SCAN in VASP 6.6.1 (our patched build): the doped cell's stress, less the undoped cell's and corrected for the plane waves' cutoff and the forces left on its atoms, over the host's stiffness. This is the strain that would free the cell, to first order, averaged over the dopant's orientations. It includes the free carriers' own effect. The bands below are at the undoped lattice, and the gap's further change is the undoped host's under this strain, in r²SCAN.", "known_error": "Against measured lattices, for 17 dopants in Si, Ge, diamond, GaAs, GaSb and two oxides, the median error in the strain over the dopants' density was 0.25 Å³, or 9%, with every sign right, which passed our check. In those oxides, Nb's in SrTiO₃ was 1% too large, and Sn's in In₂O₃ 37% too small. It has no layered host.", "mean_linear_strain_percent": 0.345, "by_axis_percent": {"across c": 0.492, "along c": 0.051}, "linear_strain_over_the_dopants'_density_ang3": 3.91, "gap's_further_change_eV": -0.01}, "bands": {"method": "Each method is a self-consistent run in VASP 6.6.1 (our patched build) on the structure above, with a Gaussian smearing of 0.08 eV and no spin–orbit coupling. Our own script unfolds its orbitals by projecting them on the host's Bloch states. A doped cell's band edge is where most of the weight of the host's edge state has gone, so the dopant's own states may lie in the gap beyond it. Where the dopant splits degenerate states, an edge or valley is the mean of those that fold onto one k-point of the cell. Changes are from the same cell with no dopant, and an edge's own shift is against the mean potential at the cores of the host's atoms beyond the dopant's neighbours. A share on an atom is that of the weight within all the atoms' spheres. Carriers count as free where over half of their orbital (or 35%, if that gives a whole number of them) lies on the host's few states nearest the edge, or nearly all on its nearest dozen, and the edge itself holds some. Two filled orbitals that share one such state evenly count as one. The plane waves reach 430 eV, with the PAW files Nb_sv, O_GW and Zn_GW. The undoped host's Fermi surface for that many carriers comes from fine k-meshes of its primitive cell, in the same method, at 0 K, and gives the rigid bands' values. The unfolded band's shift and slope at one pair of k-points then give the values with the dopant, and those with the same carriers in a uniform background in its place. Those points lie away from the array's Bragg planes, on HSE06's surface for the nearest of 0.5, 1, 2 or 3 carriers in the cell. An ordered array also slows an orbital just by mixing in the host's states that it folds nearby, as a random alloy wouldn't. So the slope is divided by that which the same mixture of up to 14 of the nearest would have in the rigid bands. The Fermi level and the edges keep the array's repulsion between those states, except among nearly level ones, whose mean is taken. The optical mass is ne²/ε₀ωp², with ωp unscreened, so a measured plasma edge lies lower by about √ε∞. It has no enhancement by phonons. None of these functionals has the carriers' dynamical screening, which narrows a real doped crystal's gap, and only the hybrid has part of their exchange. The absorption edge is the lowest vertical transition that the carriers don't block, whether or not it's allowed, with no excitons or band tails. The band that holds no carriers is taken to shift as its edge does. The array folds host states near the conduction edge onto each other, and the dopant's self-consistent potential mixes them. The scattering potential is the root-mean-square matrix element between those that first become nearly level, about 1.05 eV from the edge and 0.60 Å⁻¹ apart, times the cell's volume. Where a second band is nearly level at the same wavevector, the mean includes the element with it too, which may be zero by symmetry. In the Born approximation the rate of scattering between them goes as its square. It isn't a mobility, and says nothing of scattering between other states. It's left out where the dopant mixes them strongly with further levels. Levels are from the doped cell's valence edge, and their ranges are over the k-points that were run. The dopant's own are the states with over a quarter of their weight on it, within the energies that were looked at.", "known_error": "The masses missed our check against measured plasma energies: for 10 pairs of host and dopant, HSE06's median error was 32%, and the meta-GGAs' 19 to 34%. In HSE06, Mo in In₂O₃ got no mass, and counts as a miss. P in Ge was within 1%, Sn in In₂O₃ about 10% too light, C in GaAs 45% too heavy, and Nb in SrTiO₃ 65% too light. Two labs' masses for Al in ZnO themselves differ by a factor of 1.8. The rise of the absorption edge, or of the Fermi level over the valence edge, missed our check: for 10 donors in oxides and GaN, HSE06's was always above the measured one, by a median of 0.24 eV, or 82%, and the meta-GGAs' by 0.23 to 0.29 eV. It had the right order in 39 of the 41 pairs of one lab's samples that differ by over 0.05 eV. The gap's narrowing by carriers missed our check: for Si in β-Ga₂O₃ and Zn in GaAs, HSE06 gave only about 12% of that inferred from measurements, and the meta-GGAs about 5%. Which of a dopant's carriers are bound, and its own levels, weren't checked against measurements, and one dopant in a cell can't be a mixture of charge states. Mo on 6.25% of In₂O₃'s In sites has no free electrons here in HSE06, though measured Mo-doped films have 2 to 5×10²⁰ cm⁻³. In our tests on F in ZnO and Al in Si, a cutoff of 620 eV with finer grids moved the meta-GGAs' change of gap, Fermi level and mass by at most 1%. For Al in 54 atoms of Si, a finer k-mesh moved HSE06's by 3%, 1% and under 1%. The array's shape matters. For 147 dopants in two shapes of cell, scaled to one concentration, r²SCAN's change of gap differed by a median of 0.012 eV (28% of it), and for one in ten by over 0.04 eV, or more than its own size. Between two shapes of cell, for 120 donors and acceptors in r²SCAN, the dopant's effect on the Fermi level differed by a median of 0.006 eV (2% of its depth), and for one in ten by over 0.04 eV (9%). Its effect on the mass differed by under 4% of the mass for nine in ten. ", "r²SCAN, a meta-GGA": {"k_mesh": "3×3×3, through Γ", "spin": "It was started with a moment, and the array's moments are all parallel. An edge's level is the two spins' mean.", "outcome": "Each dopant gives 2 free electrons to the host's conduction band, or 1.8×10²¹ cm⁻³.", "moment_bohr_magnetons": {"cell": 1.06, "in_the_dopant's_sphere": 0.8, "in_its_neighbours'": 0.05}, "undoped_gap_eV": 1.232, "gap_change_eV": -0.025, "conduction_edge": {"shift_eV": -0.038, "weight_kept_percent": 98, "on_the_dopant_percent": 0.9, "minority_spin_over_majority_eV": 0.014}, "valence_edge": {"shift_eV": -0.013, "weight_kept_percent": 86, "on_the_dopant_percent": 0.1, "minority_spin_over_majority_eV": 0.001}, "free_electrons": {"with_the_dopant": {"fermi_level_above_the_conduction_edge_eV": 1.443, "fermi_level_above_the_valence_edge_eV": 2.65, "absorption_edge's_rise_eV": 1.59, "optical_mass_in_electron_masses": 0.535, "unscreened_plasma_energy_eV": 2.13}, "undoped_in_a_uniform_background": {"gap_change_eV": -0.037, "fermi_level_above_the_conduction_edge_eV": 1.481, "absorption_edge's_rise_eV": 1.618, "optical_mass_in_electron_masses": 0.522, "unscreened_plasma_energy_eV": 2.16}, "undoped_with_rigid_bands": {"fermi_level_above_the_conduction_edge_eV": 1.471, "absorption_edge's_rise_eV": 1.645, "optical_mass_in_electron_masses": 0.523, "optical_mass_by_axis": {"across c": 0.53, "along c": 0.509}, "unscreened_plasma_energy_eV": 2.16, "states_at_the_fermi_level_per_eV_cm3": 2.6e+21}, "rigid_bands'_change_with_spin_orbit_coupling": {"fermi_level's_depth_eV": 0.0, "optical_mass_percent": 0}}, "band_at_the_fermi_surface": {"slope_over_the_undoped_band's": 0.98, "with_only_the_seven_nearest_put_down_to_the_array": 0.98, "with_the_array's_own_slowing": 0.97, "weight_kept_percent": 96, "on_the_dopant_percent": 1.0, "mostly_in_its_shell": "d", "on_the_replaced_atom_when_undoped_percent": 0.9}, "scattering_potential_for_electrons_eV_ang3": 17.0, "dopant's_own_levels": [{"shell": "d", "lies": "in the conduction band", "spin": "majority", "mean_eV": 1.99, "range_eV": [1.98, 2.0], "filled_percent": 100, "on_the_dopant_percent": 74}, {"shell": "d", "lies": "in the conduction band", "spin": "majority", "mean_eV": 2.79, "range_eV": [2.75, 2.8], "filled_percent": 5, "on_the_dopant_percent": 75}, {"shell": "d", "lies": "in the conduction band", "spin": "minority", "mean_eV": 3.39, "range_eV": [3.38, 3.39], "filled_percent": 0, "on_the_dopant_percent": 77}, {"shell": "d", "lies": "in the conduction band", "spin": "minority", "mean_eV": 3.39, "range_eV": [3.36, 3.41], "filled_percent": 0, "on_the_dopant_percent": 72}, {"shell": "d", "lies": "in the conduction band", "spin": "majority", "mean_eV": 4.25, "range_eV": [3.89, 4.56], "filled_percent": 0, "on_the_dopant_percent": 49}, {"shell": "d", "lies": "in the conduction band", "spin": "minority", "mean_eV": 4.34, "range_eV": [3.8, 4.96], "filled_percent": 0, "on_the_dopant_percent": 48}], "energies_looked_at_eV": [-1.2, 4.7], "notes": ["The dopant's effect on the Fermi level's depth is uncertain. Against the uniform background it's -0.04 eV by the sampled k-points, but -0.08 eV by the two cells' own k-meshes, of a depth of 1.44 eV."]}, "TASK, a meta-GGA made for band gaps": {"k_mesh": "3×3×3, through Γ", "spin": "It was started with a moment, and the array's moments are all parallel. An edge's level is the two spins' mean.", "outcome": "States that aren't host-like lie at the Fermi level and pin it, so each dopant gives about 1.64 free electrons to the host's conduction band, or 1.4×10²¹ cm⁻³. That is our estimate of what the band holds once it has one Fermi level with those states, whose own levels are held fixed. The run's coarse k-mesh counts 1.58. It's more sensitive still to the dopant's bonds, which are r²SCAN's in every method. ", "moment_bohr_magnetons": {"cell": 1.44, "in_the_dopant's_sphere": 1.14, "in_its_neighbours'": -0.02}, "undoped_gap_eV": 2.066, "gap_change_eV": -0.041, "conduction_edge": {"shift_eV": -0.063, "weight_kept_percent": 98, "on_the_dopant_percent": 0.8, "minority_spin_over_majority_eV": 0.035}, "valence_edge": {"shift_eV": -0.022, "weight_kept_percent": 88, "on_the_dopant_percent": 0.1, "minority_spin_over_majority_eV": 0.002}, "free_electrons": {"with_the_dopant": {"fermi_level_above_the_conduction_edge_eV": 1.253, "fermi_level_above_the_valence_edge_eV": 3.278, "absorption_edge's_rise_eV": 1.367, "optical_mass_in_electron_masses": 0.489, "unscreened_plasma_energy_eV": 2.02}, "undoped_with_rigid_bands": {"fermi_level_above_the_conduction_edge_eV": 1.267, "absorption_edge's_rise_eV": 1.425, "optical_mass_in_electron_masses": 0.482, "optical_mass_by_axis": {"across c": 0.489, "along c": 0.468}, "unscreened_plasma_energy_eV": 2.03, "states_at_the_fermi_level_per_eV_cm3": 2.2e+21}}, "conduction_band_at_the_level_that_2_electrons_for_each_dopant_would_reach": {"slope_over_the_undoped_band's": 0.99, "with_only_the_seven_nearest_put_down_to_the_array": 0.98, "with_the_array's_own_slowing": 0.97, "weight_kept_percent": 96, "on_the_dopant_percent": 0.9, "mostly_in_its_shell": "d", "on_the_replaced_atom_when_undoped_percent": 0.9}, "scattering_potential_for_electrons_eV_ang3": 39.0, "dopant's_own_levels": [{"shell": "d", "lies": "in the conduction band", "spin": "majority", "mean_eV": 2.7, "range_eV": [2.69, 2.71], "filled_percent": 100, "on_the_dopant_percent": 76}, {"shell": "d", "lies": "in the conduction band", "spin": "majority", "mean_eV": 3.28, "range_eV": [3.26, 3.29], "filled_percent": 41, "on_the_dopant_percent": 77}, {"shell": "d", "lies": "in the conduction band", "spin": "minority", "mean_eV": 5.11, "range_eV": [4.94, 5.41], "filled_percent": 0, "on_the_dopant_percent": 66}, {"shell": "d", "lies": "in the conduction band", "spin": "majority", "mean_eV": 5.18, "range_eV": [4.78, 5.51], "filled_percent": 0, "on_the_dopant_percent": 50}], "energies_looked_at_eV": [-1.2, 5.5], "notes": ["The dopant's effect on the Fermi level's depth is uncertain, as another method's note shows."]}, "LAK, a meta-GGA made for gaps and bonding": {"k_mesh": "3×3×3, through Γ", "spin": "It was started with a moment, and the array's moments are all parallel. An edge's level is the two spins' mean.", "outcome": "Each dopant gives 2 free electrons to the host's conduction band, or 1.8×10²¹ cm⁻³.", "moment_bohr_magnetons": {"cell": 1.21, "in_the_dopant's_sphere": 0.91, "in_its_neighbours'": 0.06}, "undoped_gap_eV": 1.462, "gap_change_eV": 0.002, "conduction_edge": {"shift_eV": -0.015, "weight_kept_percent": 98, "on_the_dopant_percent": 0.9, "minority_spin_over_majority_eV": 0.015}, "valence_edge": {"shift_eV": -0.017, "weight_kept_percent": 86, "on_the_dopant_percent": 0.1, "minority_spin_over_majority_eV": 0.002}, "free_electrons": {"with_the_dopant": {"fermi_level_above_the_conduction_edge_eV": 1.407, "fermi_level_above_the_valence_edge_eV": 2.871, "absorption_edge's_rise_eV": 1.581, "optical_mass_in_electron_masses": 0.533, "unscreened_plasma_energy_eV": 2.14}, "undoped_in_a_uniform_background": {"gap_change_eV": -0.015, "fermi_level_above_the_conduction_edge_eV": 1.442, "absorption_edge's_rise_eV": 1.601, "optical_mass_in_electron_masses": 0.519, "unscreened_plasma_energy_eV": 2.16}, "undoped_with_rigid_bands": {"fermi_level_above_the_conduction_edge_eV": 1.437, "absorption_edge's_rise_eV": 1.611, "optical_mass_in_electron_masses": 0.52, "optical_mass_by_axis": {"across c": 0.526, "along c": 0.508}, "unscreened_plasma_energy_eV": 2.16, "states_at_the_fermi_level_per_eV_cm3": 2.6e+21}}, "band_at_the_fermi_surface": {"slope_over_the_undoped_band's": 0.98, "with_only_the_seven_nearest_put_down_to_the_array": 0.98, "with_the_array's_own_slowing": 0.97, "weight_kept_percent": 96, "on_the_dopant_percent": 1.0, "mostly_in_its_shell": "d", "on_the_replaced_atom_when_undoped_percent": 0.9}, "scattering_potential_for_electrons_eV_ang3": 21.0, "dopant's_own_levels": [{"shell": "d", "lies": "in the conduction band", "spin": "majority", "mean_eV": 2.07, "range_eV": [2.02, 2.1], "filled_percent": 100, "on_the_dopant_percent": 70}, {"shell": "d", "lies": "in the conduction band", "spin": "majority", "mean_eV": 2.9, "range_eV": [2.83, 2.91], "filled_percent": 20, "on_the_dopant_percent": 75}, {"shell": "d", "lies": "in the conduction band", "spin": "minority", "mean_eV": 4.46, "range_eV": [3.8, 5.25], "filled_percent": 0, "on_the_dopant_percent": 55}, {"shell": "d", "lies": "in the conduction band", "spin": "majority", "mean_eV": 4.56, "range_eV": [4.16, 4.86], "filled_percent": 0, "on_the_dopant_percent": 48}], "energies_looked_at_eV": [-1.1, 5.0], "notes": ["The dopant's effect on the Fermi level's depth is uncertain. Against the uniform background it's -0.04 eV by the sampled k-points, but -0.14 eV by the two cells' own k-meshes, of a depth of 1.41 eV."]}, "no_result": {"HSE06": "It wasn't run in this cell."}, "agreement": "The methods disagree on the number of free carriers. At the undoped lattice the gap narrows in r²SCAN and TASK, and changes by no more than 0.01 eV in LAK. Against the rigid bands', the optical mass changes by no more than 8% in r²SCAN, TASK and LAK."}, "run_times": ["PBEsol relaxation of a doped cell in VASP, 7 runs (72 atoms): 864 to 1,727 s each on 16 vCPUs (AMD EPYC, Intel Xeon).", "r²SCAN relaxation of a doped cell in VASP, 16 runs (32 to 96 atoms): 1,196 to 7,831 s each on 32 vCPUs (AMD EPYC, Intel Xeon).", "PBEsol relaxation of a doped cell in VASP, 7 runs (32 atoms): 248 to 550 s each on 8 vCPUs (AMD EPYC, Intel Xeon).", "r²SCAN relaxation of a doped cell in VASP, 4 runs (32 atoms): 839 to 2,904 s each on 16 vCPUs (AMD EPYC).", "r²SCAN bands of the doped cell in VASP (96 atoms): 3,055 s on 32 vCPUs (Intel Xeon).", "r²SCAN bands of the undoped cell in VASP (96 atoms): 672 s on 32 vCPUs (AMD EPYC).", "r²SCAN bands of the undoped cell with carriers in a uniform background in VASP (96 atoms): 1,042 s on 32 vCPUs (AMD EPYC).", "TASK bands of the doped cell in VASP (96 atoms): 2,862 s on 32 vCPUs (Intel Xeon).", "TASK bands of the undoped cell in VASP (96 atoms): 1,101 s on 32 vCPUs (AMD EPYC).", "TASK bands of the undoped cell with carriers in a uniform background in VASP (96 atoms): 1,114 s on 32 vCPUs (AMD EPYC).", "LAK bands of the doped cell in VASP (96 atoms): 2,836 s on 32 vCPUs (Intel Xeon).", "LAK bands of the undoped cell in VASP (96 atoms): 741 s on 32 vCPUs (AMD EPYC).", "LAK bands of the undoped cell with carriers in a uniform background in VASP (96 atoms): 1,429 s on 32 vCPUs (AMD EPYC).", "r²SCAN stress of the doped cell in VASP (96 atoms): 4,531 s on 32 vCPUs (AMD EPYC).", "r²SCAN stress of the undoped cell in VASP (96 atoms): 1,824 s on 32 vCPUs (AMD EPYC)."]}